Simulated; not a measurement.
{"fragment": "SiIN(CH3)2", "formula": "SiC2H6NI", "face": "HfSi(210)", "about": "Part of a network of reactions for the thermal atomic layer deposition of HfSi on itself. The slab was cut from the crystal at rev-vdW-DF2's lattice (a = 6.878, b = 3.778, c = 5.234 Å), and is 6.0 Å thick, with its lowest 42% of atoms held and Si outermost. In rev-vdW-DF2 it had the lowest surface energy of 39 endings of 9 low-index faces that aren't polar, each in its smallest cell, at chemical potentials midway between those of the film's equilibria with its two neighbouring solids. In rev-vdW-DF2's tests of this slab with Cl, CO and an adatom, a finer k-mesh than the energies' moved an energy of adsorption by up to 0.004 eV (0.2%), a wider cell (where the site was the same) by 0.009 eV (0.5%), and more held layers by 0.07 eV (4.1%), where the percentages are of those energies' mean size.", "method": "Plane-wave PAW DFT. rev-vdW-DF2 made the structures and vibrations, from starts that learned potentials proposed, and r²SCAN+rVV10, optB88-vdW and RPBE are single points on those structures. optB88-vdW is close kin to rev-vdW-DF2, so their agreement shows little, and RPBE has no dispersion, so it binds large fragments too weakly. A star marks what is adsorbed. Each fragment is alone in its cell on a clean face, where a film that grows is crowded and rough. Energies are electronic, with no zero-point energy unless they say so. The slab is Hf24Si24, with its lowest 20 atoms held, in a cell of 1.07 nm² by 22.5 Å, with a dipole correction. Its k-mesh is 2×2 shifted for structures and 3×3 for energies, which are extrapolated from a Gaussian smearing of 0.2 eV. Each energy had a search for lower electronic states. rev-vdW-DF2's also tested for a magnet, and the other methods have spin only where it found one. Free molecules and solids were relaxed in rev-vdW-DF2 too, in cells and meshes of their own, and each method has one cutoff for them and the slab. Atoms count as bonded within 1.22 times the sum of their covalent radii plus 0.1 Å, and hollows of different stacking aren't told apart. Wavenumbers are with the slab held still, so by the reduced mass the stretch of a bond to one of its atoms is too low, by up to about half where that atom is much the lighter.", "search": "The learned potential PET-MAD relaxed 112 starts, which were made by docking it at random sites. It then tried 96 changes to the lowest. Another learned potential relaxed 144 more starts. DFT relaxed 5 of the proposed structures.", "known_errors": ["Against 9 binding energies of H, O and small molecules on Ru, Rh and Ir, derived from measurements, the mean absolute error was 0.33 eV (29% of the mean size) in rev-vdW-DF2, 0.49 (43%) in r²SCAN+rVV10, 0.33 (29%) in optB88-vdW and 0.29 (25%) in RPBE. In rev-vdW-DF2, all of them were too strong. RPBE's error is mostly that of NH₃ and two alkanes, which it binds too weakly or not at all. In rev-vdW-DF2, 7 differences between them of over 0.2 eV (0.61 on average) were 25% off, and 100% had the right sign. So rev-vdW-DF2 missed our pass mark (0.2 eV and 25%, with differences under 50% off and 85% right in sign). Trends between faces are barely tested. No measured case had a halogen, a precursor or a large ligand, or was on Mo or a compound.", "A random 75 early fragments were searched again, about three times as hard and from another seed. In rev-vdW-DF2 that found a state over 0.1 eV lower (3% of a mean formation energy) in 6 of them, by at most 0.8 eV. The larger ones among them had had about 50 to 65 starts on PET-MAD, where later ones have 112."], "first_starts_that_became_something_else_on_PET-MAD": {"SiN(CH3)2* + I*": 69}, "formation_energy_eV": {"reaction": "2 CH4(g) + NH3(g) + SiH4(g) + HI(g) → SiIN(CH3)2* + 5 H2(g)", "rev-vdW-DF2": -1.07, "r²SCAN+rVV10": -0.78, "optB88-vdW": -1.09, "RPBE": 0.85, "range": "1.94 eV, 205% of their mean size (0.31 eV without RPBE)", "signs": "differ, but only by RPBE's"}, "in_rev-vdW-DF2": {"bonded": "N to 1 Hf; Si to 2 Hf and 1 Si; I to 1 Hf", "bonds_to_the_slab_Å": {"N5–Hf(s)": [2.43], "Si10–Hf(s)": [2.55, 2.99], "Si10–Si(s)": [2.75], "I11–Hf(s)": [3.02]}, "own_bonds_Å": {"C1–N5": 1.48, "N5–C6": 1.49, "N5–Si10": 1.85, "Si10–I11": 2.76}, "bader_charge_e": -0.62, "bader_charges_e": {"C1": 0.29, "N5": -1.4, "C6": 0.27, "Si10": 0.6, "I11": -0.47}, "work_function_eV": {"clean": 4.4, "with_it": 3.99}, "d_band_centre_of_the_bonded_atoms_when_clean_eV": 1.4, "largest_move_of_a_slab_atom_Å": 0.18, "wavenumbers_cm-1": "44 50 75 89 104 144 164 193 224 247 290 308 370 420 552 883 1003 1075 1086 1129 1201 1381 1407 1419 1425 1437 1446 2906 2910 2969 2977 3003 3012", "poses_and_their_eV_above_it_on_the_structures_mesh": [["N to 1 Hf; Si to 2 Hf and 1 Si; I to 1 Hf", 0.0], ["N to 1 Hf; Si to 2 Hf and 1 Si", 0.11], ["N to 1 Hf; Si to 2 Hf and 1 Si; I to 1 Hf", 0.16]], "structure_Å": "C1 0.00 0.00 2.61; H2 0.32 -0.39 3.59; H3 -0.90 0.62 2.74; H4 -0.25 -0.85 1.96; N5 1.08 0.82 2.00; C6 1.40 1.93 2.95; H7 1.58 1.53 3.96; H8 2.28 2.48 2.61; H9 0.55 2.63 2.99; Si10 2.62 -0.02 1.40; I11 2.66 -2.48 2.65; Hf(s) 0.74 1.62 -0.26; Si(s) 1.29 -0.94 -0.82; Hf(s) 3.76 0.29 -0.85; Hf(s) 3.12 -2.99 -0.29"}, "doubts": ["Some of these results are doubtful; see the notes after them."], "notes_on_the_results": {"doubts": ["In DFT 1 of its 5 starts didn't stay whole, and the lowest of those became SiN(CH3)2* + I*, so this minimum may be a high and short-lived one, whose energy is no guide to how strongly the face binds it."]}, "run_times": ["a search for a fragment's poses with the learned potential PET-MAD (59 atoms): 459 s on 16 vCPUs (AMD EPYC).", "relaxations with a learned potential, and not DFT (59 atoms): 29 s on one shared H100.", "rev-vdW-DF2 relaxation of a slab, 6 runs (48 to 59 atoms): 69 to 474 s each on 16 vCPUs (AMD EPYC, Intel Xeon).", "rev-vdW-DF2 single point on a slab, with a search for lower electronic states, 3 runs (48 to 59 atoms): 25 to 577 s each on 16 vCPUs (Intel Xeon).", "r²SCAN+rVV10 single point on a slab, with a search for lower electronic states, 2 runs (48 to 59 atoms): 90 to 215 s each on 16 vCPUs (AMD EPYC, Intel Xeon).", "optB88-vdW single point on a slab, with a search for lower electronic states, 2 runs (48 to 59 atoms): 35 to 50 s each on 16 vCPUs (AMD EPYC).", "RPBE single point on a slab, with a search for lower electronic states, 2 runs (48 to 59 atoms): 24 to 56 s each on 16 vCPUs (AMD EPYC, Intel Xeon).", "rev-vdW-DF2 force constants of an adsorbate by finite differences in the DFT code, 2 runs (59 atoms): 620 to 1,330 s each on 16 vCPUs (Intel Xeon)."]}